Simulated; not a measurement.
{"formula": "YSc5Se6", "space_group": "C2/m", "property": "orbital make-up of the electronic states", "method": {"name": "r²SCAN, with Löwdin's projections of the states", "program": "our DFT code", "known_error": "In our tests on 61 crystals, our DFT code and VASP agreed within 0.05 eV on a centre and 1 point on a share nine times in ten, but another choice of orbitals often changes a share by 10 to 60% of itself, and typically moves a centre by 0.1 eV, or by 0.3 for an early metal's d and 0.7 for a metal's p."}, "notes": ["Our DFT code projects the states on free atoms' orbitals, made orthogonal by Löwdin's method, and our own script averages over energy, so counts and shares are approximate.", "A shell's centre is the mean energy of the middle 80% of its filled states, over all its element's atoms, and its marks are the means around their 10% and 90% points. Its count includes its share of the bonds, so a formally empty shell has one too.", "Energies are from the Fermi level, and states are counted down to −17 eV. A shell may have gaps between its marks, so its centre is a mean and needn't be a level. Weight in a distant band can pull a mark far out, and the centre too.", "Densities of states are of both spins, and are converged to about 5%, except beside narrow peaks and in dips. Those at the Fermi level are averaged over about 0.1 eV, so beside a steep edge they take in its tail.", "The rest of the states lies in shells that aren't named, such as most elements' outer s, or in no orbital, as between the atoms. Most metals' empty p shells aren't projected on, so their neighbours' counts and shares take in part of that weight.", "The d shells of Y and Sc are wide enough to take in part of the neighbours' states, so their weight in the filled states and at the Fermi level can be too high.", "These states are calculated without spin–orbit coupling, which would split Se 4p."], "structure": {"cell": {"a": 6.747, "b": 11.71, "c": 6.756, "beta": 109.51}, "sites": [["Y", "2a", 0, 0, 0], ["Sc", "2d", 0, 0.5, 0.5], ["Sc", "4g", 0, 0.3348, 0], ["Sc", "4h", 0, 0.16, 0.5], ["Se", "4i", 0.2585, 0, 0.7473], ["Se", "8j", 0.2434, 0.3281, 0.7436]], "relaxed_in": "r²SCAN", "starting_structure": "a calculated one from the Alexandria database"}, "values": {"filled_shells": {"Y 4d": {"electrons_per_atom": 2.3, "centre_eV": null, "lower_mark_eV": null, "upper_mark_eV": -0.3}, "Sc 3d": {"electrons_per_atom": 2.0, "centre_eV": -3.2, "lower_mark_eV": null, "upper_mark_eV": -0.2}, "Se 4p": {"electrons_per_atom": 4.7, "centre_eV": -5.32, "lower_mark_eV": -6.7, "upper_mark_eV": -4.2}}, "states_at_the_fermi_level_per_eV_per_atom": 0.58, "mean_states_per_eV_per_atom_in_ranges_from_the_fermi_level": {"−1.5 to 0 eV": 0.31, "−0.3 to 0 eV": 0.51, "0 to 0.3 eV": 0.69, "0 to 1.5 eV": 1.32}, "shares_at_the_fermi_level_percent": {"Sc 3d": 76, "Y 4d": 11, "Se 4p": 6, "the rest": 7}, "states_at_the_fermi_level_per_eV_per_atom_of_its_element": {"Y 4d": 0.74, "Sc 3d": 1.06, "Se 4p": 0.068}}, "ground_state": {"method": "r²SCAN", "program": "our DFT code", "energy_above_hull_meV_per_atom": 36, "magnetic_order": "none"}, "notes_on_the_results": {"notes": ["Part of Y 4d lies far down, among the s bands, which pull its lower mark down to −11.9 eV, and can pull its centre too, which comes out at −4.23 eV, so neither is given as a value.", "Part of Sc 3d lies far down, among the s bands, which pull its lower mark down to −8.9 eV, so that isn't given as a value.", "Within 1.5 eV of the Fermi level the density of states, per eV and atom and averaged over about 0.1 eV, is highest (2.39) at the upper end of that range. Within 1.5 eV of the Fermi level it is lowest (0.12) at the lower end of that range."]}, "run_times": {"this_property": ["Our DFT code, r²SCAN single point with density of states (12 atoms, 294 k-points, 1,584-point k-mesh for the density of states): 57 s on 16 vCPUs (AMD EPYC)."]}}